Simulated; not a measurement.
{"formula": "MgNi3P2", "space_group": "C2/m", "property": "optical response and colour of a metal", "method": {"name": "r²SCAN", "program": "dft", "known_error": "In our tests on 21 metals, its reflectance near 633 nm missed the measured one by 4 percentage points in the median, but by 19 to 28 in copper, TiN and AuAl₂, and in an earlier test by 38 in VN."}, "notes": ["The spectrum is that of independent particles, without local fields or spin–orbit coupling. The free electrons' damping isn't calculated, but taken as 0.1 eV. The transitions between bands are smeared by 0.1 eV, and their lifetimes, which would smooth peaks and dips, are left out.", "A reflectance is a flat surface's at normal incidence, and the colour is that of its mirror reflection in daylight. They and ε are means over polarisations. The film is free-standing and has that mean ε, and the sunlight is AM1.5G. The sphere is far smaller than the wavelength, and a value for a range is a mean over photon energy.", "The lowest plasmon is taken as the first energy at which ε₁ rises through zero with an ε₂ under 2, or under 5 if that zero is sharp. The strongest peak of energy loss can lie far higher. Over 8 eV ε₁ often grazes zero, so the plasmon can be many eV wide, and another zero could have counted. Its energy hasn't been tested against measurement."], "structure": {"cell": {"a": 14.781, "b": 3.536, "c": 8.975, "beta": 107.04}, "sites": [["Mg", "2a", 0, 0, 0], ["Mg", "4i", 0.1529, 0, 0.6971], ["Ni", "2d", 0, 0.5, 0.5], ["Ni", "4i", 0.0434, 0, 0.3249], ["Ni", "4i", 0.2223, 0, 0.3884], ["Ni", "4i", 0.3191, 0, 0.035], ["Ni", "4i", 0.3815, 0, 0.8042], ["P", "4i", 0.1993, 0, 0.135], ["P", "4i", 0.3624, 0, 0.5463], ["P", "4i", 0.4593, 0, 0.2164]], "relaxed_in": "r²SCAN", "starting_structure": "a calculated one from the Alexandria database"}, "values": {"unscreened_plasma_energy_of_free_electrons_eV": 2.7, "least_unscreened_plasma_energy_over_polarisations_eV": 2.26, "polarisation_of_plasmon_and_onset": "in the direction in which the crystal conducts best", "lowest_plasmon_eV": 19.71, "interband_onset_eV": null, "reflectance_percent": {"450 nm": 46, "550 nm": 49, "633 nm": 52, "650 nm": 53}, "permittivity_at_633_nm": {"ε1": -0.56, "ε2": 17}, "interband_ε2": {"0.5 eV": 48, "0.75 eV": 35, "1 eV": 33, "1.25 eV": 27, "1.5 eV": 27, "2 eV": 17, "3 eV": 11, "5 eV": 7.6}, "plasmonic_quality_−ε1/ε2_at_633_nm": 0.03, "colour_CIELAB": {"L*": 75, "a*": 3, "b*": 3, "C*": 4}, "sunlight_absorbed_by_an_opaque_piece_percent": 46, "daylight_through_a_10_nm_film_percent": 29, "width_of_hyperbolic_range_eV": 0.0, "absorption_of_a_small_sphere_in_water_um2_per_um3": {"400 to 700 nm": 18, "700 to 1350 nm": 5.3}, "mean_interband_ε2_from_800_to_2500_nm": 32}, "ground_state": {"method": "r²SCAN", "program": "dft", "energy_above_hull_meV_per_atom": 0, "magnetic_order": "none"}, "notes_on_the_results": {"notes": ["The free electrons' plasma energy is 2.70 eV (3.2 along b, 2.5 nearly perpendicular to the bc plane and 2.3 at 4° from c). The plasmon is given for light polarised in the direction in which the crystal conducts best. That polarisation's ε₁ first rises through zero at 1.13 eV, but with an ε₂ of 15 that is too damped to count as a plasmon. The lowest zero that is sharp, or has little loss, is the plasmon at 19.71 eV.", "For light polarised in the direction in which the crystal conducts best, the ε₂ of the transitions between bands is already over 1 at 0.3 eV, the lowest energy that is looked at, so no onset is given. A clear window, in which it stays under 1 just above the plasmon, is looked for only where the plasmon lies under 5 eV.", "At 633 nm, by axis, ε is −3.0 + 15i along a, −2.0 + 19i perpendicular to the ab plane and 3.4 + 18i along b. Depending on the polarisation, the reflectance runs from 49 to 55%, a contrast of 6 points.", "The absorption of a small sphere of it in water has no strong, clear peak between 0.5 and 5 eV, but rises to 50 μm² per μm³ by 5 eV. The sphere's plasmon needs ε₁ near −3.5 and a small ε₂.", "From 2.68 eV to 4.09 eV, ε₁ is negative for one polarisation and positive for another, and that is the widest of several such stretches. But to count as hyperbolic it has to be larger in size than ε₂ in both, and no such range is 0.05 eV wide. Within that stretch it comes nearest at 3.22 eV, where ε is −1.6 + 10i at 8° from c and 1.7 + 10i nearly perpendicular to the bc plane."]}, "run_times": {"this_property": ["r²SCAN single point with independent-particle optics (18 atoms, 288 k-points, 144-point k-mesh for the optics, 230 bands, k·p interpolation between the k-points): 2.0 min on 16 vCPUs (AMD EPYC)."]}}